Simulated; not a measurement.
{"formula": "ThH2Se", "space_group": "Pmmn", "property": "effective masses", "method": {"name": "r²SCAN without spin–orbit coupling or phonons, as the bare bands' conductivity masses, averaged over each edge's carriers at 300 K", "program": "The DFT code and BoltzTraP2 26.3.1", "known_error": "We have no test on the bands of thorium, whose masses depend strongly on the functional."}, "notes": ["A carrier's mass is the harmonic mean over directions.", "The distance to the next band is the least at one k-point, among the states within 0.1 eV of the edge.", "In reality an actinide's 5f bands are much changed by spin–orbit coupling and by correlation, which are left out, so the figures for any edge that is made of them are only a rough guide.", "Coordinates of k are in the reciprocal axes of the conventional cell.", "The remaining notes are on the crystal's structure and ground state.", "The gap in r²SCAN is typically 20 to 30% too narrow, by our tests."], "structure": {"origin_choice": 2, "cell": {"a": 3.927, "b": 5.888, "c": 5.15}, "sites": [["Th", "2a", 0.25, 0.25, 0.1698], ["H", "4e", 0.25, 0.5529, 0.892], ["Se", "2b", 0.25, 0.75, 0.3793]], "relaxed_in": "r²SCAN", "starting_structure": "a calculated one from the Alexandria database"}, "values": {"electron_mass_mₑ": 0.68, "electron_masses_by_direction_mₑ": {"along a": 0.31, "along b": 1.0, "along c": 5.1}, "electron_density_of_states_mass_mₑ": 1.1, "effective_density_of_conduction_states_at_300_K_per_cm3": 2.9e+19, "conduction_bottom_at": "Γ", "distance_to_the_next_conduction_band_eV": 0.39, "hole_mass_mₑ": 0.59, "hole_masses_by_direction_mₑ": {"along c": 0.33, "along b": 0.56, "along a": 3.7}, "hole_density_of_states_mass_mₑ": 1.1, "effective_density_of_valence_states_at_300_K_per_cm3": 2.9e+19, "valence_top_at": "zone-boundary point k = (0, 0, 0.5)", "distance_to_the_next_valence_band_eV": 0.4}, "ground_state": {"method": "r²SCAN", "program": "dft", "energy_above_hull_meV_per_atom": 0, "magnetic_order": "none"}, "run_times": {"this_property": ["r²SCAN single point with band energies, 4 runs (8 atoms, 72 k-points): from 5 s (bands at 84 k-points) to 16 s (bands at 219 k-points) on 4 vCPUs, summing to 35 s.", "r²SCAN single point with band energies, 3 runs (8 atoms, 72 k-points): from 4 s (bands at 251 k-points) to 9 s (bands at 320 k-points) on 16 vCPUs, summing to 20 s.", "BoltzTraP2, band interpolation and Boltzmann transport (8 atoms, 4 bands, 693 irreducible k-points): 29 s on 4 vCPUs (Intel Xeon).", "Together these used 9.6 vCPU-minutes."]}}